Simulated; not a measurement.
{"formula": "CeMnAsO", "space_group": "P4/nmm", "property": "a calculation that gave no result", "of": {"calculation": "an absorption spectrum", "settings": {"gap": "HSE06", "wavelength": 589, "thickness": 500}}, "method": {"name": "an absorption spectrum, for the crystal as relaxed in r²SCAN", "program": "dft"}, "notes": ["The remaining notes are on the crystal's structure and ground state.", "r²SCAN leaves the 4f electron of trivalent Ce at the Fermi level, which can make an insulator a metal. A partly filled 4f shell has several states in r²SCAN, and a calculation can end in one that is up to 0.1 eV per atom above the lowest.", "Beside the open 4f shell of trivalent Ce, Eu or Yb, the gap in r²SCAN usually opens at the 4f levels, and was 4 to 8 times too narrow in our tests on five oxides.", "r²SCAN can choose the wrong magnetic order, or give one to a crystal that really has none."], "caution": "The crystal's structure or ground state is in some doubt; see the notes after the results.", "structure": {"origin_choice": 2, "cell": {"a": 4.082, "c": 8.903}, "sites": [["Ce", "2c", 0.25, 0.25, 0.3672], ["Mn", "2a", 0.75, 0.25, 0], ["As", "2c", 0.25, 0.25, 0.8307], ["O", "2b", 0.75, 0.25, 0.5]], "relaxed_in": "r²SCAN", "starting_structure": "a calculated one from the Materials Project"}, "ground_state": {"method": "r²SCAN", "program": "dft", "energy_above_hull_meV_per_atom": 0, "magnetic_order": "antiferromagnetic"}, "notes_on_the_results": {"notes": ["The electrons settled in another state when the spectrum was calculated.", "The remaining notes are on the crystal's structure and ground state.", "In its magnetic order, a distortion shifts atoms by up to 0.02 Å, which is averaged out in the structure that is given."]}, "run_times": {"this_calculation": ["r²SCAN single point with independent-particle optics (8 atoms, 252 k-points, 64 empty bands, spin-polarised): 14 min on 4 vCPUs (AMD EPYC)."]}}